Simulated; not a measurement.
{"formula": "ScNb2Rh9", "space_group": "P4/mmm", "property": "relaxed structure and formation energy", "method": {"name": "r²SCAN", "program": "dft", "known_error": "On alloys and other crystals with few anions or none in our tests, it missed measured formation enthalpies by 0.05 eV per atom and volumes by 1.5% on average. Its competing phases and elements may have used any of our builds. Put on one zero, their energies agreed within 0.13 meV per atom in nine of ten, but about one magnetic run in fifty ended in another state."}, "notes": ["A learned potential took the relaxation's first steps, and DFT finished it. No distortion of lower symmetry was looked for, except any that an order of spins or orbitals brings, so the crystal may be unstable against one.", "The hull is built from a list of measured and predicted phases of these elements, in the same method. Most of those were relaxed by a learned potential and then loosely by DFT, which in a few left the potential's cell as it was.", "In our tests the cohesive energies of 22 transition metals missed by 0.4 eV per atom on average, and a compound carries its elements' errors in proportion.", "The states at the Fermi level are averaged over about 0.1 eV.", "A label such as Rh1 counts that element's sites, in the structure's order.", "The formation energy is relative to hcp Sc (ferromagnetic in r²SCAN, unlike the real metal; the moments lower that metal by about 40 meV per Sc atom), bcc Nb and fcc Rh.", "Our list of phases has no other structure of this formula, so none was compared."], "values": {"formation_energy_eV_per_atom": -0.605, "energy_above_hull_meV_per_atom": 5, "cohesive_energy_eV_per_atom": 6.09, "band_gap_eV": 0.0, "states_at_fermi_level_per_eV_per_atom": 0.62, "unenhanced_sommerfeld_coefficient_mJ_per_K2_per_mol_of_atoms": 1.45, "density_g_per_cm3": 10.98, "volume_Å3_per_atom": 14.57, "magnetic_order": "none", "dimensions_of_bonding": 3, "is_polar": false, "nearest_neighbours_Å": {"Nb–Rh": 2.68, "Rh–Rh": 2.72, "Sc–Rh": 2.74}, "neighbours": {"Sc": "12 Rh (4 at 2.74 and 8 at 2.79 Å) [cuboctahedron]", "Nb": "12 Rh (4 at 2.68, 4 at 2.74 and 4 at 2.76 Å) [cuboctahedron]", "Rh1": "4 Sc at 2.74 Å and 8 Rh at 2.79 Å [cuboctahedron]", "Rh2": "8 Rh (4 at 2.72 and 4 at 2.74 Å) and 4 Nb at 2.76 Å [cuboctahedron]", "Rh3": "8 Rh at 2.72 Å and 4 Nb at 2.74 Å [cuboctahedron]", "Rh4": "2 Nb at 2.68 Å, 8 Rh (2 at 2.72, 4 at 2.74 and 2 at 2.79 Å) and 2 Sc at 2.79 Å [cuboctahedron]"}, "shortest_distances_of_other_pairs_Å": {"Sc–Nb": 3.85, "Sc–Sc": 3.88, "Nb–Nb": 3.88}, "lowest_mixture_of_other_formulas": [{"formula": "ScNbRh6", "space_group": "Fm-3m", "share_of_atoms": 0.667, "formation_energy_eV_per_atom": -0.623, "structure_is_by_analogy": true}, {"formula": "NbRh3", "space_group": "P6_3/mmc", "share_of_atoms": 0.333, "formation_energy_eV_per_atom": -0.582, "structure_is_from": "the Materials Project"}], "energy_above_that_mixture_meV_per_atom": 5}, "structure": {"cell": {"a": 3.877, "c": 11.634}, "sites": [["Sc", "1a", 0, 0, 0], ["Nb", "2g", 0, 0, 0.3308], ["Rh", "1c", 0.5, 0.5, 0], ["Rh", "2e", 0, 0.5, 0.5], ["Rh", "2h", 0.5, 0.5, 0.3361], ["Rh", "4i", 0, 0.5, 0.1722]], "relaxed_in": "r²SCAN", "before_relaxation": {"source": "a calculated one from the Alexandria database", "space_group": "P4/mmm", "cell": {"a": 3.913, "c": 11.748}, "sites": [["Sc", "1a", 0, 0, 0], ["Nb", "2g", 0, 0, 0.3314], ["Rh", "1c", 0.5, 0.5, 0], ["Rh", "2e", 0, 0.5, 0.5], ["Rh", "2h", 0.5, 0.5, 0.3357], ["Rh", "4i", 0, 0.5, 0.1718]]}}, "notes_on_the_results": {"notes": ["No lower state came from starting with parallel spins."]}, "run_times": {"relaxation_and_ground_state": ["The learned potential PET-MAD, first guess at the structure, which DFT may not use (12 atoms): 10 s on 4 vCPUs (Intel Xeon).", "r²SCAN single point, 5 runs (12 atoms): from 10 s (243 k-points, light settings) to 20 s (243 k-points, spin-polarised, light settings) on 4 vCPUs, summing to 81 s.", "r²SCAN relaxation (12 atoms, 256 k-points, 5 steps): 13 s on 16 vCPUs (AMD EPYC).", "r²SCAN single point with band energies (12 atoms, 256 k-points, bands at 126 k-points): 10 s on 16 vCPUs (AMD EPYC).", "Together these used 12 vCPU-minutes."]}}